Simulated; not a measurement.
{"reaction": "[Ce(H₂O)₈]³⁺ + CH₃O₃S⁻ ⇌ [Ce(CH₃O₃S)(H₂O)₈]²⁺", "what": "Binding of CH₃O₃S⁻, to give Ce(III) with 1 × methanesulfonate, at a net charge of +2", "ligand": {"name": "methanesulfonate", "as_a_neutral_molecule": "CH₄O₃S", "SMILES_without_its_movable_protons,_and_with_its_donors_numbered": "[O-:1]S(C)(=[O:2])=[O:3]"}, "about": "An equilibrium in water at 25 °C and infinite dilution, of the sort that decides what wet etches, cleans and polishes dissolve and keep in solution. A complex here has one central atom, and is given in its lowest form found, with whatever number of bound waters that has. Ions and ligands are crossed to fill series, so many of these species would really precipitate, polymerise or react further, or form too slowly to be seen, and none of that is considered.", "series": ["Binding of CH₃O₃S⁻, to give M(III) with 1 × methanesulfonate, at a net charge of +2", "Binding of L, with a charge of −1, to give Ce(III) with 1 × L, at a net charge of +2", "Binding of CH₃O₃S⁻, to give Ce(III) with n × methanesulfonate, at a net charge of +3 − n"], "method": {"solvent": "There are two models of the water, both inside a continuum. The fuller one gives each solute 12 explicit outer waters, beyond any that are bound to its centre. The other has no outer waters. The continuum has no hydrogen bonds, and hydrates small or highly charged ions too weakly, so without outer waters a reaction that neutralises charge is often too favourable by many powers of ten.", "structures": "The learned potential OrbMol-v2, with a cheap continuum and corrections from DFT, searched the number of bound waters, the donors, the protons' places, the shape and the conformation. The lowest forms were then relaxed in B3LYP-D4 by PySCF, in C-PCM water with SMD's radii, with def2-SVP on H to F, def2-TZVP on heavier atoms (less the main groups' f functions), and diffuse functions on N, chalcogens and halogens. They were ranked by their free energy in ωB97M-V, the main method, less 8 kJ/mol for each bound water, which is our estimate of its gain from outer waters. The lowest was given outer waters, as were any close second and any likely form with one or two more bound waters, which may last only among outer ones. The lowest of those was then taken, by that method and the potential's vibrations, or by DFT's own where those were in doubt. It's used in every method. The model with no outer waters uses the form from which that cluster was begun, which needn't be its own lowest. Except under its clusters, a species is described below as it is with no outer waters.", "outer_waters": "The learned potential searched about 250 arrangements of the outer waters on that form, and B3LYP-D4 relaxed the whole of the likeliest cluster in which the solute keeps its protons and ligands. Its vibrations are from one-sided differences of DFT's forces, less the potential's estimate of their anharmonic error. A solute X has the chemical potential of X(H₂O)₁₂, less that of (H₂O)₁₂ at a twelfth of the liquid's concentration. One minimum so stands for the liquid's many arrangements. Bound waters may come off as it relaxes, which leaves more than 12 outer ones, and those further ones are subtracted at water's own chemical potential. The solute's conformation isn't searched again among the waters, so it may keep an inner hydrogen bond that they would really open. A free ligand, or an ion with only water's ligands, usually has the mean of two or three independent searches. Any CCSD(T) value with outer waters is ωB97M-V's, plus what CCSD(T) changes in the reaction without them, in which each proton is for this counted as H₃O⁺ less H₂O. There is none if a species has another form among the waters.", "free_energies": "All methods share the terms for nuclear motion: a rigid rotor with B3LYP-D4's unscaled harmonic vibrations, from differences of its forces, with Grimme's free-rotor entropy for modes under about 100 cm⁻¹. Small imaginary wavenumbers, which waters' nearly free turns often give, count as real. The terms include the spin's multiplicity and the symmetry number, which for a complex and its clusters is that of its donors on the nearest ideal polyhedron, halved if it's chiral and its ligand isn't. A linear complex has the whole molecule's, if that is larger. Other forms, conformers and orbital degeneracy aren't counted. Solutes are at 1 mol/L, and water is the pure liquid.", "stand_ins": "So it searched again, with a closed-shell element standing in for the centre, for the forms and outer waters of [Ce(H₂O)₈]³⁺, and for the forms and outer waters of [Ce(CH₃O₃S)(H₂O)₈]²⁺. DFT relaxed both results with the real element, and the second was taken if it was clearly lower or a new form.", "energies": "Final energies are single points by PySCF, in the def2-TZVPD basis with density fitting, in SMD's continuum of water at 25 °C, with SMD18's radii for Br and I and at least 2 Å for each metal. Elements past Kr have def2's scalar-relativistic core potentials, and there is no other relativity, no spin–orbit coupling and no counterpoise correction. The second continuum is C-PCM, with 1.2 times the van der Waals radii (1.32 Å for H, and at least 2.4 Å for metals) and no surface tensions. The values in a vacuum are on the same structures. There most ions with two or more negative charges don't bind their last electrons, which only the basis holds in. Ce has def2-TZVP, with no diffuse functions. Open shells are unrestricted. Several fillings of the centre's open shell were tried where its levels lie close. ", "water": "With outer waters, a water molecule's chemical potential is the step from (H₂O)₁₂ to (H₂O)₁₃, by the means of about 16 searches of each. Without them, it's that of one molecule in the continuum, at 55.34 mol/L.", "properties": "Charges, spins and Wiberg's bond orders are of ωB97M-V's orbitals in SMD, in intrinsic atomic orbitals that are built on the free atoms' Hartree–Fock orbitals. The frontier levels are that calculation's too, where the lowest empty one is often a diffuse state, and the dipole is about the centre of mass.", "tests": "Of 464 species that were searched again with twice the starts, 13 came out over 14 kJ/mol lower with outer waters, which is 2.5 powers of ten in a constant, and 13 as much higher. The largest fall was 25 kJ/mol. Of 925 searches of outer waters on ions that had several, 1 ended over 25 kJ/mol above their middle one, or the lower of two. Such a stray is left out, but wouldn't be noticed in a complex with a ligand, which nearly always has only one. In 189 reactions with no outer waters, ωB97M-V/def2-QZVPPD was 2.9 kJ/mol from the main method on average (4.2% of their free energies' mean size). In 189 reactions with no outer waters, ωB97M-V by Psi4 was 0.9 kJ/mol from the main method on average (1.3% of their free energies' mean size).", "runs": "The runs below include those on rival forms, whose warnings needn't apply to the forms that are used."}, "results": [{"model": "with 12 outer waters", "equation": "[Ce(H₂O)₈]³⁺ + CH₃O₃S⁻ ⇌ [Ce(CH₃O₃S)(H₂O)₈]²⁺", "known_error": "Against 553 binding constants that were measured, or follow from measured constants, ωB97M-V's values with 12 outer waters were 2.5 powers of ten off on average (50% of their mean size), with a mean error of +1.8. The other methods' average misses were: PBE0-D3(BJ) 3.3, r²SCAN-D4 2.9, CCSD(T) 2.5 (on 131). Between like-charged cases that differ only in the ion or the ligand, the 2741 changes were off by 67% of their measured mean size, and 92% of the 1754 of a power of ten or more had the right sign. Within one oxidation state, the 2708 changes were off by 67% of their measured mean size, and 92% of the 1736 of a power of ten or more had the right sign. The check of ωB97M-V, whose marks were 2 powers of ten, 50% and 85%, was missed. For the 270 with a ligand that we class, like this one, as binding by one donor, the mean error was +0.3, with a standard deviation of 1.9. For the 51 with this case's charges, the mean error was +0.3, with a standard deviation of 2.1. For the 12 with this ion, the mean error was +1.8, with a standard deviation of 2.0. Too few have this ligand to give an error for those.", "scatter": "Independent searches of one solute's outer waters scatter by about 6 kJ/mol, which here is a standard deviation of about 1.4 in the value.", "log₁₀ K of binding": {"ωB97M-V": 3.8, "PBE0-D3(BJ)": 1.1, "r²SCAN-D4": 2.9}, "agreement": "The 3 methods agree in sign, and span 2.7, or 71% of ωB97M-V's value. They share the structures and the model of the water, whose errors aren't in that spread."}, {"model": "with no outer waters", "equation": "[Ce(H₂O)₈]³⁺ + CH₃O₃S⁻ ⇌ [Ce(CH₃O₃S)(H₂O)₈]²⁺", "known_error": "Against 553 binding constants that were measured, or follow from measured constants, ωB97M-V's values with no outer waters were 9.3 powers of ten off on average (185% of their mean size), with a mean error of +9.3. The other methods' average misses were: PBE0-D3(BJ) 10.0, r²SCAN-D4 10.1, LC-ωPBE-D3(BJ) 10.4, CCSD(T) 9.1 (on 188). Between like-charged cases that differ only in the ion or the ligand, the 2741 changes were off by 121% of their measured mean size, and 93% of the 1754 of a power of ten or more had the right sign. Within one oxidation state, the 2708 changes were off by 120% of their measured mean size, and 93% of the 1736 of a power of ten or more had the right sign. The check of ωB97M-V, whose marks were 2 powers of ten, 50% and 85%, was missed. For the 270 with a ligand that we class, like this one, as binding by one donor, the mean error was +6.9, with a standard deviation of 5.1. For the 51 with this case's charges, the mean error was +10.5, with a standard deviation of 5.4. For the 12 with this ion, the mean error was +8.8, with a standard deviation of 4.4. Too few have this ligand to give an error for those.", "log₁₀ K of binding": {"ωB97M-V": 1.7, "PBE0-D3(BJ)": 1.1, "r²SCAN-D4": 2.3, "LC-ωPBE-D3(BJ)": 0.7}, "agreement": "The 4 methods agree in sign, and span 1.6, or 94% of ωB97M-V's value. They share the structures and the model of the water, whose errors aren't in that spread.", "in_another_continuum": {"ωB97M-V in C-PCM": 10.1}}], "free_energy's_parts_kJ_per_mol": {"ωB97M-V energy in a vacuum": -1228.2, "ωB97M-V SMD solvation": 1156.1, "B3LYP-D4 nuclear motion, with spin and symmetry": 62.1, "total with no outer waters": -9.9, "ωB97M-V change to the model with outer waters": -11.8, "total with 12 outer waters": -21.7}, "species": [{"species": "[Ce(H₂O)₈]³⁺", "spin": "doublet", "spins_tried": ["doublet"], "ωB97M-V_⟨S²⟩": 0.75, "coordination_number": 8, "shape": "square antiprismatic", "bonds_to_the_centre": [{"donor": "H₂O", "B3LYP-D4_lengths_Å": [2.553, 2.557, 2.558, 2.562, 2.57, 2.571, 2.587, 2.587], "ωB97M-V_bond_orders": [0.32, 0.32, 0.32, 0.32, 0.31, 0.31, 0.3, 0.3]}], "ωB97M-V_charges_e": {"Ce": 1.59, "H₂O, on average": 0.18}, "ωB97M-V_spin_on_the_centre": 1.0, "most_positive_proton": {"on": "O", "ωB97M-V_charge_e": 0.432, "B3LYP-D4_bond_length_Å": 0.971}, "ωB97M-V_levels_eV": {"highest filled": -9.406, "lowest empty": 0.148}, "ωB97M-V_dipole_D": 0.64, "ωB97M-V_SMD_solvation_energy_kJ_per_mol": -1853.2, "B3LYP-D4_zero_point_energy_kJ_per_mol": 493.0, "symmetry_number": 8, "searched": {"relaxations by the learned potential": 528, "constitutions ranked by DFT": 22, "forms that DFT began to relax": 13}, "other_forms": [{"form": "[Ce(H₂O)₉]³⁺", "spin": "doublet", "shape": "tricapped trigonal prismatic", "donors": {"H₂O": 9}, "free_energy_above_it_with_no_outer_waters_kJ_per_mol": {"ωB97M-V": -2.5, "PBE0-D3(BJ)": 3.0, "r²SCAN-D4": -5.6, "LC-ωPBE-D3(BJ)": 4.5}}, {"form": "[Ce(H₂O)₇]³⁺", "spin": "doublet", "shape": "capped octahedral", "donors": {"H₂O": 7}, "free_energy_above_it_with_no_outer_waters_kJ_per_mol": {"ωB97M-V": 10.2, "PBE0-D3(BJ)": 6.1, "r²SCAN-D4": 14.4, "LC-ωPBE-D3(BJ)": 4.2}}], "forms_compared_with_outer_waters": {"about": "Each is from its own search, and as DFT left it. ", "forms": [{"form": "[Ce(H₂O)₈]³⁺", "spin": "doublet", "shape": "square antiprismatic", "donors": {"H₂O": 8}}, {"form": "[Ce(H₂O)₉]³⁺", "spin": "doublet", "shape": "capped square antiprismatic", "donors": {"H₂O": 9}}]}, "its_clusters_with_outer_waters": [{"hydrogen_bonds_given_to_the_outer_waters": 15, "hydrogen_bonds_taken_from_them": 6, "ωB97M-V_charge_on_them_e": 0.63, "B3LYP-D4_bonds_to_the_centre_Å": {"H₂O": [2.527, 2.54, 2.597, 2.598, 2.6, 2.601, 2.615, 2.618]}, "ωB97M-V_chemical_potential_less_that_with_no_outer_waters_kJ_per_mol": -4.1}, {"hydrogen_bonds_given_to_the_outer_waters": 15, "hydrogen_bonds_taken_from_them": 2, "ωB97M-V_charge_on_them_e": 0.85, "B3LYP-D4_bonds_to_the_centre_Å": {"H₂O": [2.527, 2.531, 2.538, 2.554, 2.568, 2.568, 2.625, 2.665]}, "ωB97M-V_chemical_potential_less_that_with_no_outer_waters_kJ_per_mol": -20.2}]}, {"species": "CH₃O₃S⁻", "spin": "singlet", "ωB97M-V_most_negative_donor's_charge_e": -1.08, "ωB97M-V_levels_eV": {"highest filled": -9.793, "lowest empty": 1.113}, "ωB97M-V_dipole_D": 5.96, "ωB97M-V_SMD_solvation_energy_kJ_per_mol": -288.1, "B3LYP-D4_zero_point_energy_kJ_per_mol": 131.2, "symmetry_number": 3, "searched": {"relaxations by the learned potential": 132, "constitutions ranked by DFT": 1, "forms that DFT began to relax": 1}, "its_clusters_with_outer_waters": [{"hydrogen_bonds_given_to_the_outer_waters": 0, "hydrogen_bonds_taken_from_them": 5, "ωB97M-V_charge_on_them_e": -0.29, "ωB97M-V_chemical_potential_less_that_with_no_outer_waters_kJ_per_mol": 7.9}, {"hydrogen_bonds_given_to_the_outer_waters": 0, "hydrogen_bonds_taken_from_them": 7, "ωB97M-V_charge_on_them_e": -0.35, "ωB97M-V_chemical_potential_less_that_with_no_outer_waters_kJ_per_mol": 8.9}, {"hydrogen_bonds_given_to_the_outer_waters": 0, "hydrogen_bonds_taken_from_them": 5, "ωB97M-V_charge_on_them_e": -0.28, "ωB97M-V_chemical_potential_less_that_with_no_outer_waters_kJ_per_mol": 6.8}]}, {"species": "[Ce(CH₃O₃S)(H₂O)₈]²⁺", "spin": "doublet", "spins_tried": ["doublet"], "ωB97M-V_⟨S²⟩": 0.75, "coordination_number": 9, "shape": "tricapped trigonal prismatic", "bonds_to_the_centre": [{"donor": "sulfuryl O of CH₃O₃S", "B3LYP-D4_lengths_Å": [2.572], "ωB97M-V_bond_orders": [0.33]}, {"donor": "H₂O", "B3LYP-D4_lengths_Å": [2.587, 2.594, 2.594, 2.599, 2.6, 2.603, 2.604, 2.617], "ωB97M-V_bond_orders": [0.3, 0.3, 0.3, 0.29, 0.29, 0.3, 0.29, 0.28]}], "ωB97M-V_charges_e": {"Ce": 1.47, "CH₃O₃S": -0.7, "H₂O, on average": 0.15}, "ωB97M-V_spin_on_the_centre": 1.01, "most_positive_proton": {"on": "O", "ωB97M-V_charge_e": 0.428, "B3LYP-D4_bond_length_Å": 0.971}, "ωB97M-V_levels_eV": {"highest filled": -9.23, "lowest empty": 0.249}, "ωB97M-V_dipole_D": 18.13, "ωB97M-V_SMD_solvation_energy_kJ_per_mol": -985.2, "B3LYP-D4_zero_point_energy_kJ_per_mol": 637.6, "symmetry_number": 2, "searched": {"relaxations by the learned potential": 816, "constitutions ranked by DFT": 67, "forms that DFT began to relax": 27}, "other_forms": [{"form": "[Ce(CH₃O₃S)(H₂O)₇]²⁺", "spin": "doublet", "shape": "tricapped trigonal prismatic", "donors": {"sulfuryl O of CH₃O₃S": 2, "H₂O": 7}, "free_energy_above_it_with_no_outer_waters_kJ_per_mol": {"ωB97M-V": -3.4, "PBE0-D3(BJ)": -2.1, "r²SCAN-D4": -0.6, "LC-ωPBE-D3(BJ)": -6.3}}, {"form": "[Ce(CH₃O₃S)(H₂O)₇]²⁺", "spin": "doublet", "shape": "square antiprismatic", "donors": {"sulfuryl O of CH₃O₃S": 1, "H₂O": 7}, "free_energy_above_it_with_no_outer_waters_kJ_per_mol": {"ωB97M-V": -1.9, "PBE0-D3(BJ)": -7.4, "r²SCAN-D4": 0.3, "LC-ωPBE-D3(BJ)": -9.1}}], "B3LYP-D4_harmonic_wavenumbers_cm⁻¹": "34 44 47 51 60 72 75 78 87 95 101 105 110 112 119 122 126 131 136 138 141 150 157 191 191 200 205 213 218 226 232 234 236 264 274 292 296 298 305 312 313 329 338 344 393 400 415 416 424 427 436 474 516 518 543 658 752 775 970 976 1020 1089 1192 1341 1403 1406 1555 1556 1558 1560 1563 1564 1586 1600 3057 3176 3178 3561 3589 3745 3754 3755 3756 3758 3759 3806 3809 3828 3835 3836 3837 3838 3839", "B3LYP-D4_atoms_Å": "Ce 0.000 0.000 0.000; O 1.248 2.247 -0.059; S 2.416 2.834 -0.765; C 3.799 2.631 0.321; O 2.248 4.257 -1.021; O 2.710 2.046 -1.983; H 4.690 3.036 -0.177; H 3.924 1.560 0.526; H 3.591 3.179 1.249; O -2.353 -0.222 -1.084; O 1.110 0.631 2.250; O -1.455 2.023 0.758; O 0.963 -2.112 1.209; O 0.127 0.927 -2.429; O -0.167 -2.103 -1.518; O 2.372 -0.532 -0.904; O -1.661 -0.910 1.773; H 1.758 -1.952 1.742; H -2.131 -0.235 2.288; H 1.013 1.316 -2.582; H 0.624 -2.284 -2.050; H 2.723 0.228 -1.415; H 1.291 1.584 2.288; H -2.579 0.475 -1.721; H -0.934 2.825 0.587; H -2.279 2.139 0.258; H -1.231 -1.483 2.428; H -0.901 -2.055 -2.150; H 3.043 -0.733 -0.233; H -3.097 -0.250 -0.461; H 1.197 -2.837 0.609; H 0.015 0.247 -3.112; H 0.619 0.423 3.060", "forms_compared_with_outer_waters": {"about": "Each is from its own search, and as DFT left it. Their free energies are by ωB97M-V and the learned potential's vibrations, and are unsure by about 10 kJ/mol. ", "forms": [{"form": "[Ce(CH₃O₃S)(H₂O)₈]²⁺", "spin": "doublet", "shape": "tricapped trigonal prismatic", "donors": {"sulfuryl O of CH₃O₃S": 1, "H₂O": 8}, "free_energy_kJ_per_mol": 0}, {"form": "[Ce(CH₃O₃S)(H₂O)₇]²⁺", "spin": "doublet", "shape": "dodecahedral", "donors": {"sulfuryl O of CH₃O₃S": 1, "H₂O": 7}, "free_energy_kJ_per_mol": 9}]}, "its_clusters_with_outer_waters": [{"hydrogen_bonds_given_to_the_outer_waters": 13, "hydrogen_bonds_taken_from_them": 6, "ωB97M-V_charge_on_them_e": 0.5, "B3LYP-D4_bonds_to_the_centre_Å": {"sulfuryl O of CH₃O₃S": [2.663], "H₂O": [2.555, 2.563, 2.573, 2.58, 2.617, 2.633, 2.645, 2.662]}, "ωB97M-V_chemical_potential_less_that_with_no_outer_waters_kJ_per_mol": -16.1}], "the_first_cluster's_B3LYP-D4_atoms_Å": "Ce 0.000 0.000 0.000; O 1.437 2.241 -0.050; S 2.219 3.006 -1.052; C 3.733 3.459 -0.262; O 1.523 4.238 -1.434; O 2.567 2.156 -2.203; H 4.340 4.022 -0.983; H 4.246 2.537 0.042; H 3.497 4.078 0.613; O -2.319 0.158 -1.060; O 1.302 0.459 2.242; O -1.263 1.937 1.128; O 1.009 -2.230 1.003; O 0.003 1.014 -2.372; O -0.582 -2.032 -1.542; O 2.402 -0.476 -1.043; O -1.528 -1.041 1.775; H 1.831 -2.480 0.555; H -2.277 -0.452 2.016; H 0.875 1.334 -2.664; H 0.244 -2.546 -1.694; H 2.637 0.288 -1.606; H 1.256 1.387 2.571; H -2.599 1.061 -1.348; H -1.281 2.761 0.589; H -2.190 1.689 1.319; H -1.051 -1.260 2.600; H -0.824 -1.690 -2.436; H 3.014 -0.425 -0.259; H -3.110 -0.273 -0.669; H 0.427 -3.037 0.971; H -0.317 0.386 -3.062; H 1.021 -0.135 2.971; O 1.950 -2.877 -2.226; H 2.277 -2.047 -1.797; H 2.536 -3.589 -1.930; O -0.639 -4.360 1.147; H -1.441 -4.114 0.628; H -0.306 -5.168 0.728; O -0.832 -0.965 -4.048; H -1.573 -0.980 -4.671; H -0.071 -1.430 -4.484; O 3.767 -0.263 1.266; H 2.947 0.053 1.718; H 4.367 0.499 1.267; O -1.138 4.171 -0.513; H -1.395 5.050 -0.195; H -0.220 4.266 -0.854; O -3.676 0.680 1.890; H -4.246 0.812 2.662; H -4.145 0.045 1.304; O 1.304 3.185 2.588; H 1.258 3.070 1.616; H 0.431 3.526 2.837; O 0.420 -1.697 3.671; H 0.625 -2.184 4.483; H 0.856 -2.173 2.934; O 1.425 -2.223 -4.852; H 1.325 -3.020 -5.394; H 1.684 -2.548 -3.956; O -2.961 2.661 -1.945; H -2.337 3.263 -1.477; H -3.845 2.967 -1.690; O -2.689 -3.348 -0.420; H -3.053 -3.996 -1.044; H -1.966 -2.883 -0.914; O -4.427 -1.267 0.074; H -5.207 -1.351 -0.494; H -3.896 -2.090 -0.067"}], "run_times": ["a search by a learned potential (OrbMol-v2, with a cheap continuum), with single points by B3LYP-D4 in C-PCM water in PySCF, 4 runs (3 to 31 atoms): 18 to 860 s each on 8 vCPUs (AMD EPYC, Intel Xeon).", "relaxation of the likeliest forms by B3LYP-D4 in C-PCM water, in PySCF, 9 runs (27 to 33 atoms): 515 to 7,837 s each on 16 vCPUs (AMD EPYC, Intel Xeon).", "a search by a learned potential (OrbMol-v2, with a cheap continuum), with single points and forces by B3LYP-D4 in C-PCM water in PySCF, 3 runs (30 to 33 atoms): 680 to 3,508 s each on 8 vCPUs (AMD EPYC).", "a search by a learned potential (OrbMol-v2, with a cheap continuum and a closed-shell stand-in for the centre), with single points by B3LYP-D4 in C-PCM water in PySCF, 2 runs (28 to 33 atoms): 506 to 2,484 s each on 8 vCPUs (AMD EPYC).", "a search by a learned potential (OrbMol-v2, with a cheap continuum and a closed-shell stand-in for the centre), with single points and forces by B3LYP-D4 in C-PCM water in PySCF, 2 runs (28 to 33 atoms): 740 to 3,620 s each on 8 vCPUs (AMD EPYC).", "relaxation of the likeliest forms by B3LYP-D4 in C-PCM water, in PySCF (19 atoms): 372 s on 8 vCPUs (AMD EPYC).", "relaxation of the likeliest forms by B3LYP-D4 in C-PCM water, in PySCF, 2 runs (3 to 8 atoms): 17 to 27 s each on 4 vCPUs (AMD EPYC, Intel Xeon).", "vibrations by B3LYP-D4 in C-PCM water, in PySCF, 2 runs (3 to 8 atoms): 5 to 76 s each on 4 vCPUs (AMD EPYC, Intel Xeon).", "def2-TZVPD single points in PySCF, in four functionals in SMD water, and in ωB97M-V also in C-PCM and a vacuum, 5 runs (3 to 25 atoms): 11 to 1,155 s each on 4 vCPUs (AMD EPYC, Intel Xeon).", "def2-TZVPD single points in PySCF, in four functionals in SMD water, and in ωB97M-V also in C-PCM and a vacuum, 17 runs (24 to 33 atoms): 612 to 2,073 s each on 8 vCPUs (AMD EPYC, Intel Xeon).", "vibrations by B3LYP-D4 in C-PCM water, in PySCF, 7 runs (28 to 33 atoms): 1,016 to 2,266 s each on 32 vCPUs (AMD EPYC, Intel Xeon).", "vibrations by B3LYP-D4 in C-PCM water, in PySCF, 2 runs (22 to 25 atoms): 736 to 1,107 s each on 16 vCPUs (AMD EPYC).", "a search of outer waters by a learned potential (OrbMol-v2, with a cheap continuum), 9 runs (44 to 69 atoms): 752 to 2,098 s each on 32 vCPUs (AMD EPYC, Intel Xeon).", "relaxation with outer waters by B3LYP-D4 in C-PCM water, in PySCF, 12 runs (61 to 69 atoms): 1,302 to 4,207 s each on 32 vCPUs (AMD EPYC, Intel Xeon).", "a search of outer waters by a learned potential (OrbMol-v2, with a cheap continuum), with a closed-shell stand-in for the centre, 6 runs (61 to 69 atoms): 1,698 to 2,976 s each on 32 vCPUs (AMD EPYC, Intel Xeon).", "def2-TZVPD single points in PySCF, in three functionals in SMD water, 5 runs (61 to 66 atoms): 1,321 to 2,088 s each on 32 vCPUs (AMD EPYC, Intel Xeon).", "vibrations with outer waters by B3LYP-D4 in C-PCM water, in PySCF, 21 runs (44 to 69 atoms): 1,268 to 7,019 s each on 32 vCPUs (AMD EPYC, Intel Xeon).", "relaxation with outer waters by B3LYP-D4 in C-PCM water, in PySCF, 3 runs (44 atoms): 494 to 876 s each on 16 vCPUs (AMD EPYC, Intel Xeon).", "def2-TZVPD single points in PySCF, in three functionals in SMD water, 3 runs (44 atoms): 560 to 622 s each on 16 vCPUs (AMD EPYC).", "def2-TZVPD single points in PySCF, in three functionals in SMD water (69 atoms): 1,734 s on 60 vCPUs (AMD EPYC)."]}